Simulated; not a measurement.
{"formula": "SrPuH2Cl8", "space_group": "C2/m", "property": "refractive index and optical absorption", "method": {"name": "r²SCAN+rVV10 by independent particles, moved to HSE06's gap, without excitons, local fields, phonons or spin–orbit coupling", "program": "dft", "known_error": "We have no test on magnets, and in our tests on 54 other crystals with direct gaps over 1.2 eV, it missed the refractive index measured below the gap by 3% on average."}, "notes": ["Spin–orbit coupling, which is left out, splits a partly filled f shell, and may change the gap and this spectrum markedly.", "The onsets share the error of HSE06's gap. We have no test on such magnets, and in our tests on four magnetic dioxides of actinides HSE06 missed the measured gap by 0.3 eV on average.", "The remaining notes are on the crystal's structure and ground state.", "A partly filled 5f shell has several states in r²SCAN, and a calculation can end in one that is up to 0.1 eV per atom above the lowest, with another gap and another ranking of the magnetic orders.", "r²SCAN puts the filled 5f levels of plutonium too high and the empty ones too low, so the real gap may be much wider than r²SCAN's, as it was by 1.5 to 2 eV in our tests of three dioxides.", "r²SCAN+rVV10 can choose the wrong magnetic order, or give one to a crystal that really has none."], "caution": "Some of these results are doubtful; see the notes after them.", "values": {"refractive_index_at_long_wavelengths": 1.72, "electronic_permittivity": 2.96, "refractive_index_at_589_nm": 1.76, "refractive_index_at_589_nm_by_polarisation": {"along b": 1.69, "at 22° from a": 1.74, "at 25° from c": 1.84}, "birefringence_at_long_wavelengths": 0.135, "birefringence_at_589_nm": 0.151, "abbe_number": null, "onset_of_direct_absorption_at_1_per_μm_eV": 3.47, "onset_above_band_gap_eV": 0.83, "onset_of_direct_absorption_at_10_per_μm_eV": 5.01, "direct_absorption_at_589_nm_per_μm": 0, "efficiency_of_an_ideal_solar_cell_0.5_μm_thick_by_direct_absorption_percent": 3.0}, "structure": {"cell": {"a": 10.466, "b": 7.406, "c": 8.364, "beta": 93.69}, "sites": [["Sr", "2a", 0, 0, 0], ["Pu", "2c", 0, 0, 0.5], ["H", "4i", 0.2706, 0, 0.793], ["Cl", "4i", 0.2448, 0, 0.5477], ["Cl", "4i", 0.2835, 0, 0.9531], ["Cl", "8j", 0.0007, 0.2393, 0.7317]], "relaxed_in": "r²SCAN+rVV10", "starting_structure": "a calculated one from the Alexandria database"}, "ground_state": {"method": "r²SCAN+rVV10", "program": "dft", "energy_above_hull_meV_per_atom": 55, "magnetic_order": "ferromagnetic", "kind_of_order_is_decided_in_this_method": false}, "notes_on_the_results": {"notes": ["Every transition is moved up by 1.43 eV, which makes the least direct gap 2.65 eV, as in HSE06. That is also its band gap, to within 0.02 eV.", "The transition across r²SCAN+rVV10's least direct gap, at Γ, is forbidden or nearly so: its Kane energy 2|p|²/m is under 0.01 eV. No transition at that point up to 3.0 eV higher has a mean Kane energy of 1 eV.", "Direct absorption that is under 1 per μm, but can still matter in a thick piece, begins at the least direct gap of 2.65 eV.", "Some polarisation reaches 1 per μm at 3.18 eV, and at 4.17 eV all of them do, a spread of 0.99 eV. The first polarisation lies along b and the last along b, 0° apart. In between, the strongest absorption falls back to 0.50 per μm, at 3.30 eV.", "Up to 10 eV, the mean ε₂, smoothed by 0.1 eV, has peaks of 0.59 at 4.1 eV, 1.4 at 5.9 eV, 2.1 at 7.0 eV and 2.8 at 8.5 eV.", "The mean index rises by 0.0334 from 656 to 486 nm, for an Abbe number of 22.7, which doesn't count, since the crystal absorbs at or near those wavelengths.", "Sunlight (AM1.5G) offers 4.6 mA/cm² above the band gap of 2.64 eV, of which a film 500 nm thick on a mirror, with no reflection at its front, absorbs 1.4. With only the radiative loss of a perfect absorber with that gap, a film's efficiency would be 3.0%. That is as uncertain as the absorption near the edge.", "The shift exceeds the gap that it corrects, so the strength of the absorption near the edge is uncertain. Where that absorption is strong, the index is uncertain too, even at long wavelengths. In a magnet one shift for all transitions is crude, and those within an ion's own shell, which colour many such crystals, are missing. Local fields would lower the index and the absorption most for light polarised perpendicular to its chains. With Pu, spin–orbit coupling could lower the edge by anything from almost nothing to about 1.2 eV, and no value from this spectrum is corrected for that. If p, d or f levels of Pu form a band edge, spin–orbit coupling mixes them, which can brighten a weak or forbidden transition, though not one that parity forbids, and can shrink the spread between polarisations. r²SCAN+rVV10 misplaces the f levels of Pu, so the transitions from or to them are unreliable.", "The remaining notes are on the crystal's structure and ground state.", "The crystal's relaxation moved far from the starting structure.", "The crystal's relaxation began in space group P-1 with 12 atoms in the primitive cell, and ended within 0.03 Å of the higher symmetry of space group C2/m.", "The ground state's moments on plutonium are the spins alone, without the orbital moments that spin–orbit coupling brings. The real moments on plutonium, and their order, may be quite different, or they may vanish.", "The magnetic order is undecided, since the lowest states are too close to rank with confidence.", "The gap depends on the order: in r²SCAN+rVV10 and on the same k-points, another state, with opposed spins and no net moment, has a gap that is 0.05 eV wider."]}, "run_times": {"this_property": ["HSE06 single point with band energies (12 atoms, 24 k-points, bands at 5 k-points, spin-polarised): 7.0 min on 16 vCPUs (AMD EPYC).", "PBEsol+U single point, 2 runs (12 atoms, 8 k-points, spin-polarised): 17 to 27 s each on 4 vCPUs (Intel Xeon).", "PBEsol+U search for the lowest filling of the orbitals (12 atoms, 8 k-points, spin-polarised, light settings): 38 s on 4 vCPUs (Intel Xeon).", "HSE06 single point with band energies, with its SCF unconverged, 2 runs (12 atoms, 24 k-points, bands at 5 k-points, spin-polarised): 68 s to 2.1 min each on 16 vCPUs.", "r²SCAN+rVV10 single point with independent-particle optics, 2 runs (12 atoms, 144 k-points, spin-polarised): 2.8 min (1 k-point for the optics, 36 empty bands) and 5.8 min (76 empty bands, k·p interpolation between the k-points) on 16 vCPUs.", "Together these used 5.1 vCPU-hours."]}}